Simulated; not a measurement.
{"formula": "C11H9N3O2", "space_group": "P2_1", "property": "refractive index and optical absorption", "method": {"name": "r²SCAN+rVV10 by independent particles, moved to HSE06's gap, without excitons, local fields, phonons or spin–orbit coupling", "program": "dft", "known_error": "In our tests on three crystals of molecules or rare-gas atoms the refractive index was 6 to 9% too high, partly because their relaxed cells are denser than the measured ones."}, "notes": ["Local fields, which are strong in a molecule or a molecular ion, would lower the index most along its bonds, and can halve the birefringence, though they hardly changed a carbonate's.", "The onsets rest on HSE06's gap, which is too narrow in such crystals, and leave out excitons, which lower a real edge and so take back much of that error, or reverse it. In our two tests, that gap lay 0.3 and 0.4 eV above the measured edge of absorption.", "Coordinates of k are in the reciprocal axes of the conventional cell."], "caution": "The crystal's structure or ground state is in some doubt; see the notes after the results.", "structure": {"cell": {"a": 6.341, "b": 3.744, "c": 19.506, "beta": 93.17}, "sites": [["C", "2a", 0.005, 0, 0.2404], ["C", "2a", 0.0623, 0.9171, 0.1166], ["C", "2a", 0.0876, 0.1569, 0.3062], ["C", "2a", 0.1346, 0.0448, 0.1812], ["C", "2a", 0.1887, 0.943, 0.0612], ["C", "2a", 0.2893, 0.3316, 0.3102], ["C", "2a", 0.3096, 0.505, 0.5748], ["C", "2a", 0.3359, 0.2061, 0.1897], ["C", "2a", 0.3902, 0.0935, 0.0702], ["C", "2a", 0.4083, 0.3504, 0.2551], ["C", "2a", 0.4629, 0.2243, 0.1334], ["H", "2a", 0.093, 0.2953, 0.8885], ["H", "2a", 0.0828, 0.8151, 0.5284], ["H", "2a", 0.1331, 0.8417, 0.0113], ["H", "2a", 0.2651, 0.3819, 0.6785], ["H", "2a", 0.3088, 0.7418, 0.4826], ["H", "2a", 0.3418, 0.4468, 0.3591], ["H", "2a", 0.3816, 0.8445, 0.8595], ["H", "2a", 0.4907, 0.1074, 0.0271], ["H", "2a", 0.4391, 0.9807, 0.742], ["O", "2a", 0.1654, 0.3347, 0.7641], ["O", "2a", 0.483, 0.3583, 0.5761], ["N", "2a", 0.0128, 0.6525, 0.6365], ["N", "2a", 0.1983, 0.4969, 0.6348], ["N", "2a", 0.2123, 0.6661, 0.5202]], "relaxed_in": "r²SCAN+rVV10", "starting_structure": "a measured one from the Crystallography Open Database"}, "values": {"refractive_index_at_long_wavelengths": 2.0, "electronic_permittivity": 3.99, "refractive_index_at_589_nm": 2.31, "refractive_index_at_589_nm_by_polarisation": {"along b": 1.71, "at 30° from a": 1.94, "at 27° from c": 3.06}, "birefringence_at_long_wavelengths": 0.787, "birefringence_at_589_nm": 1.346, "abbe_number": null, "onset_of_direct_absorption_at_1_per_μm_eV": 2.47, "onset_above_band_gap_eV": 0.15, "onset_of_direct_absorption_at_10_per_μm_eV": 2.47, "direct_absorption_at_589_nm_per_μm": 0, "efficiency_of_an_ideal_solar_cell_0.5_μm_thick_by_direct_absorption_percent": 8.9}, "ground_state": {"method": "r²SCAN+rVV10", "program": "dft", "energy_above_hull_meV_per_atom": 230, "magnetic_order": "none"}, "notes_on_the_results": {"notes": ["Every transition is moved up by 0.65 eV, which makes the least direct gap 2.47 eV, as in HSE06. The band gap in HSE06 is 2.32 eV, and without phonons nothing is absorbed between the two.", "The transition across r²SCAN+rVV10's least direct gap, at a point near k = (0, 0.43, 0), is weak: its Kane energy 2|p|²/m is 0.47 eV, as a mean over polarisations. Several states lie at each end, and the Kane energy is summed over those at one end. The first transition at that point whose mean Kane energy is 1 eV or more lies 1.58 eV higher. But absorption is strong just above that gap, so the transition across the least direct gap doesn't describe the edge.", "The polarisations' onsets lie close together: their spread, from where one reaches 1 per μm to where all do, is 0.02 eV.", "Up to 9 eV, the mean ε₂, smoothed by 0.1 eV, has 7 peaks, of which the lowest in energy and the most prominent are 5.7 at 2.6 eV, 5.5 at 4.2 eV, 2.4 at 5.2 eV and 2.0 at 7.4 eV.", "The mean index rises by 0.3936 from 656 to 486 nm, for an Abbe number of 3.3, which doesn't count, since the crystal absorbs at or near those wavelengths.", "Sunlight (AM1.5G) offers 8.6 mA/cm² above the band gap of 2.32 eV, of which a film 500 nm thick on a mirror, with no reflection at its front, absorbs 4.8 by direct transitions. With only the radiative loss of a perfect absorber with that gap, a film's efficiency would be 8.9%.", "The remaining notes are on the crystal's structure and ground state.", "Its volume ends 6% smaller than in the measured structure from which it began. The calculation leaves out thermal and zero-point expansion.", "In our tests on crystals of molecules, so narrow a gap in r²SCAN+rVV10 was typically 25 to 40% narrower than HSE06's, which may itself be too narrow."]}, "run_times": {"this_property": ["HSE06 single point with band energies (50 atoms, 18 k-points, bands at 7 k-points): 37 s on 16 vCPUs (AMD EPYC).", "r²SCAN+rVV10 single point with independent-particle optics (50 atoms, 40 k-points, 20-point k-mesh for the optics, 196 bands, k·p interpolation between the k-points): 28 s on 16 vCPUs (AMD EPYC).", "r²SCAN+rVV10 single point with independent-particle optics (50 atoms, 40 k-points, 1 k-point for the optics, 64 empty bands): 31 s on 16 vCPUs (AMD EPYC).", "Together these used 26 vCPU-minutes."]}}